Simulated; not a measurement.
{"formula": "C17H19NO2", "space_group": "P2_1", "property": "refractive index and optical absorption", "method": {"name": "r²SCAN+rVV10 by independent particles, moved to HSE06's gap, without excitons, local fields, phonons or spin–orbit coupling", "program": "dft", "known_error": "In our tests on three crystals of molecules or rare-gas atoms the refractive index was 6 to 9% too high, partly because their relaxed cells are denser than the measured ones."}, "notes": ["Local fields, which are strong in a molecule or a molecular ion, would lower the index most along its bonds, and can halve the birefringence, though they hardly changed a carbonate's.", "The onsets rest on HSE06's gap, which is too narrow in such crystals, and leave out excitons, which lower a real edge and so take back much of that error, or reverse it. In our two tests, that gap lay 0.3 and 0.4 eV above the measured edge of absorption.", "Coordinates of k are in the reciprocal axes of the conventional cell.", "The remaining notes are on the crystal's structure and ground state.", "In a crystal of molecules, the gap in r²SCAN+rVV10 was typically 35 to 45% narrower than by G₀W₀ in our tests."], "values": {"refractive_index_at_long_wavelengths": 1.78, "electronic_permittivity": 3.15, "refractive_index_at_589_nm": 1.83, "refractive_index_at_589_nm_by_polarisation": {"at 27° from a": 1.74, "along b": 1.76, "at 32° from c": 1.98}, "birefringence_at_long_wavelengths": 0.198, "birefringence_at_589_nm": 0.245, "abbe_number": 18, "onset_of_direct_absorption_at_1_per_μm_eV": 3.8, "onset_above_band_gap_eV": 0.02, "onset_of_direct_absorption_at_10_per_μm_eV": 3.86, "direct_absorption_at_589_nm_per_μm": 0, "efficiency_of_an_ideal_solar_cell_0.5_μm_thick_by_direct_absorption_percent": 0.3}, "structure": {"cell": {"a": 5.878, "b": 18.05, "c": 6.15, "beta": 95.27}, "sites": [["C", "2a", -0.0055, 0, 0.475], ["C", "2a", 0.0076, 0.0812, 0.1754], ["C", "2a", 0.0142, 0.6619, 0.1507], ["C", "2a", 0.091, 0.7422, 0.503], ["C", "2a", 0.1175, 0.609, 0.0261], ["C", "2a", 0.1338, 0.6882, 0.3417], ["C", "2a", 0.1613, 0.8522, 0.8813], ["C", "2a", 0.2773, 0.7428, 0.6563], ["C", "2a", 0.3199, 0.7838, 0.8661], ["C", "2a", 0.3401, 0.5827, 0.0898], ["C", "2a", 0.3287, 0.9154, 0.9456], ["C", "2a", 0.3541, 0.6581, 0.4063], ["C", "2a", 0.4035, 0.3355, 0.8428], ["C", "2a", 0.4378, 0.3178, 0.0885], ["C", "2a", 0.4289, 0.901, 0.1819], ["C", "2a", 0.4591, 0.6061, 0.2814], ["C", "2a", 0.4696, 0.3956, 0.1865], ["H", "2a", -0.0091, 0.0426, 0.6003], ["H", "2a", 0.0613, 0.2753, 0.4928], ["H", "2a", 0.0375, 0.8442, 1.0008], ["H", "2a", 0.1113, 0.4533, 0.486], ["H", "2a", 0.0671, 0.8633, 0.7234], ["H", "2a", 0.1558, 0.1818, 0.9032], ["H", "2a", 0.1699, 0.9825, 0.4611], ["H", "2a", 0.2273, 0.3527, 0.7967], ["H", "2a", 0.2547, 0.9705, 0.9189], ["H", "2a", 0.2942, 0.7445, 0.9968], ["H", "2a", 0.3017, 0.2843, 0.1475], ["H", "2a", 0.2945, 0.886, 0.2853], ["H", "2a", 0.3205, 0.4311, 0.149], ["H", "2a", 0.4181, 0.5441, -0.015], ["H", "2a", 0.3714, 0.0857, 0.6667], ["H", "2a", 0.4206, 0.1752, 0.3141], ["H", "2a", 0.4397, 0.2877, 0.742], ["H", "2a", 0.4823, 0.4497, 0.7472], ["H", "2a", 0.4842, 0.8953, 0.6371], ["O", "2a", 0.1073, 0.5276, 0.7298], ["O", "2a", 0.1958, 0.1021, 0.2516], ["N", "2a", 0.4344, 0.6916, 0.5962]], "relaxed_in": "r²SCAN+rVV10", "starting_structure": "a measured one from the Crystallography Open Database"}, "ground_state": {"method": "r²SCAN+rVV10", "program": "dft", "energy_above_hull_meV_per_atom": 139, "magnetic_order": "none"}, "notes_on_the_results": {"notes": ["Every transition is moved up by 0.71 eV, which makes the least direct gap 3.80 eV, as in HSE06. That is also its band gap, to within 0.02 eV.", "The transition across r²SCAN+rVV10's least direct gap, at the zone-boundary point k = (0.5, 0, 0), is weak: its Kane energy 2|p|²/m is 0.51 eV, as a mean over polarisations. That is summed over the 2 transitions within about 0.03 eV of the lowest. The first transition at that point whose mean Kane energy is 1 eV or more lies 0.51 eV higher. But absorption is strong just above that gap, so the transition across the least direct gap doesn't describe the edge.", "The polarisations' onsets lie close together: their spread, from where one reaches 1 per μm to where all do, is 0.03 eV.", "Up to 11 eV, the mean ε₂, smoothed by 0.1 eV, has 5 peaks, of which the lowest in energy and the most prominent are 0.92 at 3.9 eV, 5.3 at 4.8 eV, 1.7 at 5.4 eV and 1.4 at 6.9 eV."]}, "run_times": {"this_property": ["HSE06 single point with band energies (78 atoms, 12 k-points, bands at 6 k-points): 53 s on 32 vCPUs (Intel Xeon).", "r²SCAN+rVV10 single point with independent-particle optics (78 atoms, 30 k-points, 274 bands, k·p interpolation between the k-points): 1.9 min on 16 vCPUs (Intel Xeon).", "r²SCAN+rVV10 single point with independent-particle optics (78 atoms, 30 k-points, 1 k-point for the optics, 104 empty bands): 30 s on 16 vCPUs (AMD EPYC).", "Together these used 66 vCPU-minutes."]}}